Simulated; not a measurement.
{"series": "Guests making the same hops into vacancies of amorphous Ta₅₀N₃₂O₁₈, in which only the guest changes", "guest": "Nb", "host": "amorphous Ta₅₀N₃₂O₁₈", "what": "One Nb atom on a site of Ta, hopping into a vacancy of that site's element beside it. A real glass needn't diffuse by vacancies, which can close up, above all when it's warm.", "method": "Plane-wave PAW DFT in our DFT code, in neutral cells at the host's own lattice, with a Gaussian smearing of 0.1 eV and no vibrational terms. r²SCAN relaxed the atoms to about 0.025 eV/Å, and ran climbing-image elastic bands to 0.06, at the one k-point (¼, ¼, ¼) and without the program's default test that a top has only one unstable direction. Its energies are single points with a search for lower electronic states, on a shifted 2×2×2 mesh, with a smooth cutoff centred on 540 eV, and are extrapolated to no smearing. PBEsol and RPBE have the same structures, scaled to the host's volume in that functional, with no relaxation or search of their own, so a very low barrier can come out negative. They start from r²SCAN's state, or for a foreign guest from V to Ni afresh, with a moment on it.", "search": "The learned potential PET-MAD-S 1.6 tried 24 random vacancies, each with up to three of its nearest like atoms. 22 stayed open at both ends of a hop with a barrier, and each took its easiest such hop. r²SCAN ran 12 of them for the host's own atom, and these are among those that it confirmed. So they aren't a fair sample of all its sites, and probably favour that atom over a guest. A guest starts from that atom's band. The potential also relaxed three bowed paths for it, and r²SCAN ran the lowest that went another way, if that was about as low. Other neighbours' hops, and the vacancy's way back round the guest, weren't tried.", "definitions": "The substitution energy is that of exchanging a host atom for the guest, with both elements as reservoirs. It and the binding count from any lower state to which the host relaxed once its atom was put back (host_settled_by_eV). A vacancy's formation energy is against its own element too. The binding is positive where the guest makes the vacancy cheaper to form. The barrier is the path's top over its start. The activation over the host's own atom is the guest's barrier, less that atom's on the same hop and less the binding. An element's reference is its crystal, relaxed in each functional: body-centred cubic Nb; body-centred cubic Ta. A rate is (kT/h) exp(−barrier/kT), with that prefactor assumed, for a guest that is already at the start. It ignores the hop back, and so is no rate of diffusion. Neighbours lie within 0.45 Å of the sum of the two covalent radii. Charges and volumes are Bader's, and are null where the program warned of unstable basins at or beside the guest, and for Be, whose charges proved erratic. Moments are Hirshfeld's, and in a host that is otherwise no magnet a small one on the cell alone may be an artefact. atoms_near lists those within 3.6 Å of the guest, by their x, y and z from it in Å. band is at the one k-point, and gives each image's distance of the guest from its start in Å, and its energy in eV. Of the other bands, an unfinished one was usually stopped as too high, so its top is no saddle, and one to no well ends under 0.05 eV below its top. band's_warnings are the program's own codes. estimated_change_at_a_relaxed_volume_eV comes from the pressures and the bulk modulus, and isn't included in any value.", "lab_check": "This sort of host hasn't been checked. In metallic glasses, changes between guests in the main method's mean activation over the host's own atom missed those in measured activation energies of diffusion by 105% of their size.", "known_errors": "Sites differ, and one guest's barriers in one host scatter by a median 60% of their mean. A missed path leaves a barrier too high. Twice as many bowed paths from another seed moved 48 barriers by a mean of 0.000 eV (0.0% of their mean size). Going from the one k-point to the mesh moved 1309 barriers of voids and vacancies by a mean of 0.05 eV (5% of their mean size), and a 3×3×3 mesh then moved 16 voids' barriers by a mean of 0.02 eV (1% of their mean size). VASP's r²SCAN, on the same structures, differed from 23 barriers by a mean of 0.005 eV (0.5% of their mean size). The test of a top's order left 13 voids' barriers unchanged, 12 of them in metallic glasses. Three more, in trial cells of nitrides, gave no comparison, as the repeat found a lower start. No larger cell was tried.", "the_host": {"cells": "3 periodic cells with no surface, chosen from four or five for a low energy and no strong Bragg peak, though so small a cell can be partly ordered or demixed. Learned potentials quenched them from the melt (NEP89, under 1 GPa, at about 100 and 600 K/ps; PET-MAD-S 1.6 at about 300 K/ps), with springs to keep hot anions from pairing. The learned PET-MAD-S 1.6 annealed each briefly and kept whichever of 410 or more local disturbances, swaps of unlike atoms among them, lowered it, and r²SCAN relaxed it to about zero stress. Such a glass can still settle further, and a deposited film can be more porous, less pure or crystalline.", "atoms_in_a_cell": {"N": 36, "O": 20, "Ta": 56}, "in_r²SCAN_without_spin": {"density_g_cm3": 13.16, "one_cell's_rough_bulk_modulus_GPa": 230, "states_at_the_Fermi_level_per_eV_and_atom": 0.28, "mean_Bader_charges_e": {"N": -1.71, "O": -1.29, "Ta": 1.56}}}, "over_the_hops": {"on_Ta_sites": {"substitution_energy_eV": {"count": 4, "mean": {"r²SCAN": -0.13, "PBEsol": -0.12, "RPBE": -0.14}, "r²SCAN's_range": [-0.18, -0.1], "r²SCAN's_standard_error": 0.02, "methods'_agreement_beyond_0.05_eV": {"on_each_member's_sign": {"agree": 4, "disagree": 0}, "on_each_pair's_order": {"agree": 2, "disagree": 0, "too_close_to_tell": 4}}}, "binding_to_the_vacancy_eV": {"count": 3, "mean": {"r²SCAN": -0.09, "PBEsol": -0.09, "RPBE": -0.1}, "r²SCAN's_range": [-0.19, 0.05], "r²SCAN's_standard_error": 0.07, "methods'_agreement_beyond_0.05_eV": {"on_each_member's_sign": {"agree": 2, "disagree": 0, "too_close_to_tell": 1}, "on_each_pair's_order": {"agree": 3, "disagree": 0}}}, "barrier_eV": {"count": 4, "mean": {"r²SCAN": 1.38, "PBEsol": 1.39, "RPBE": 1.34}, "r²SCAN's_range": [0.66, 2.1], "r²SCAN's_standard_error": 0.3, "methods'_agreement_beyond_0.05_eV": {"on_each_member's_sign": {"agree": 4, "disagree": 0}, "on_each_pair's_order": {"agree": 6, "disagree": 0}}}, "activation_over_the_host's_own_atom_eV": {"count": 3, "mean": {"r²SCAN": 0.02, "PBEsol": 0.04, "RPBE": 0.03}, "r²SCAN's_range": [-0.04, 0.12], "r²SCAN's_standard_error": 0.05, "methods'_agreement_beyond_0.05_eV": {"on_each_member's_sign": {"agree": 1, "disagree": 0, "too_close_to_tell": 2}, "on_each_pair's_order": {"agree": 2, "disagree": 0, "too_close_to_tell": 1}}}}}, "hops": [{"hop": 1, "cell": 1, "between_sites_of": "Ta", "barrier_eV": {"r²SCAN": 2.1, "PBEsol": 2.12, "RPBE": 1.79}, "end_over_start_eV": {"r²SCAN": 1.28, "PBEsol": 1.35, "RPBE": 1.29}, "substitution_energy_eV": {"r²SCAN": -0.1, "PBEsol": -0.08, "RPBE": -0.11}, "binding_to_the_vacancy_eV": {"r²SCAN": 0.05, "PBEsol": 0.02, "RPBE": 0.03}, "activation_over_the_host's_own_atom_eV": {"r²SCAN": -0.04, "PBEsol": -0.04, "RPBE": -0.04}, "barrier_of_the_host's_own_atom_eV": {"r²SCAN": 2.1, "PBEsol": 2.14, "RPBE": 1.8}, "vacancy's_formation_energy_with_no_guest_eV": {"r²SCAN": 0.29, "PBEsol": 0.33, "RPBE": -0.15}, "log10_of_the_hop's_rate_per_s": {"100 °C": {"r²SCAN": -15.5, "PBEsol": -15.7, "RPBE": -11.3, "spread": 4.4}, "400 °C": {"r²SCAN": -2.6, "PBEsol": -2.7, "RPBE": -0.3, "spread": 2.4}}, "in_r²SCAN": {"with_no_vacancy": {"distance_from_the_site_Å": 0.0, "neighbours": {"N": {"count": 5, "shortest_Å": 2.06, "mean_Å": 2.19}, "Ta": {"count": 12, "shortest_Å": 2.79, "mean_Å": 3.23}}, "charge_e": 1.53, "volume_Å³": 12.6, "moment_μB": 0.0}, "at_the_start": {"neighbours": {"N": {"count": 4, "shortest_Å": 2.0, "mean_Å": 2.14}, "Ta": {"count": 11, "shortest_Å": 2.85, "mean_Å": 3.24}}, "charge_e": 1.53, "volume_Å³": 13.4, "moment_μB": 0.0, "atoms_near": "N -1.03 1.62 -0.55; N 1.67 -1.01 -0.88; N -1.04 -1.91 -0.07; N 0.70 -0.91 1.90; Ta -1.57 -1.02 -2.14; N -0.13 1.68 2.30; Ta 1.16 0.19 -2.70; Ta 1.89 0.97 2.11; Ta -2.81 -1.04 0.56; Ta 0.54 -2.80 -1.19; O 1.26 2.10 -2.09; O 1.80 2.63 0.47; Ta -0.37 3.15 0.71; Ta 2.71 -1.69 0.78; Ta -0.72 -0.02 3.35; O 3.31 0.50 0.78; N -3.20 0.14 -1.26; Ta -0.34 -2.88 1.95; Ta -0.73 2.51 -2.43"}, "at_the_top": {"neighbours": {"N": {"count": 2, "shortest_Å": 2.06, "mean_Å": 2.35}, "O": {"count": 4, "shortest_Å": 2.04, "mean_Å": 2.17}, "Ta": {"count": 8, "shortest_Å": 2.68, "mean_Å": 3.25}}, "charge_e": 1.92, "volume_Å³": 12.2, "moment_μB": 0.0, "atoms_near": "O 1.59 -0.12 1.26; N -0.17 -2.02 -0.37; O 0.10 1.93 0.73; O -0.70 1.03 -1.69; O 1.38 -0.71 -1.95; N -2.61 0.41 -0.01; Ta -0.90 -1.01 -2.31; Ta 0.05 -0.22 2.84; O 1.97 2.10 -1.16; Ta -2.04 2.04 1.28; Ta 0.72 -2.78 1.37; Ta 0.33 3.24 -0.89; N -1.09 -2.01 2.50; Ta -2.58 1.80 -1.52; Ta 1.32 -2.81 -1.69; N -1.96 0.64 2.90; N 2.73 -2.31 -0.06"}, "moving_most_across_the_top": "the guest", "at_the_end": {"neighbours": {"N": {"count": 1, "shortest_Å": 2.4, "mean_Å": 2.4}, "O": {"count": 6, "shortest_Å": 1.93, "mean_Å": 2.08}, "Ta": {"count": 7, "shortest_Å": 3.02, "mean_Å": 3.31}}, "charge_e": 2.51, "volume_Å³": 10.0, "moment_μB": 0.5, "cell's_moment_μB": 0.8, "moment's_size_in_each_method_μB": {"r²SCAN": 0.5, "PBEsol": 0.0, "RPBE": 0.3}}, "jump_Å": 3.29, "neighbours_left_behind": 11, "other_atoms_that_moved_over_1_Å": [], "band": [[0.0, 0.0], [0.1, 0.21], [0.4, 0.75], [1.1, 0.99], [1.2, 1.09], [1.5, 1.41], [2.1], [2.8, 1.07], [2.9, 1.09], [3.0, 1.15], [3.3, 1.17]], "band's_warnings": ["neb_end_point"], "moved_with_spin": false, "rise_in_the_cell's_pressure_from_start_to_top_GPa": 1.57, "estimated_change_at_a_relaxed_volume_eV": {"barrier": 0.03}}}, {"hop": 2, "cell": 1, "between_sites_of": "Ta", "barrier_eV": {"r²SCAN": 1.57, "PBEsol": 1.73, "RPBE": 1.61}, "end_over_start_eV": {"r²SCAN": -0.57, "PBEsol": -0.48, "RPBE": -0.23}, "substitution_energy_eV": {"r²SCAN": -0.18, "PBEsol": -0.19, "RPBE": -0.17}, "binding_to_the_vacancy_eV": {"r²SCAN": -0.13, "PBEsol": -0.11, "RPBE": -0.13}, "activation_over_the_host's_own_atom_eV": {"r²SCAN": -0.03, "PBEsol": 0.02, "RPBE": -0.02}, "barrier_of_the_host's_own_atom_eV": {"r²SCAN": 1.73, "PBEsol": 1.81, "RPBE": 1.76}, "vacancy's_formation_energy_with_no_guest_eV": {"r²SCAN": 1.15, "PBEsol": 1.38, "RPBE": 0.66}, "log10_of_the_hop's_rate_per_s": {"100 °C": {"r²SCAN": -8.3, "PBEsol": -10.5, "RPBE": -8.9, "spread": 2.2}, "400 °C": {"r²SCAN": 1.4, "PBEsol": 0.2, "RPBE": 1.1, "spread": 1.2}}, "in_r²SCAN": {"with_no_vacancy": {"distance_from_the_site_Å": 0.0, "neighbours": {"N": {"count": 3, "shortest_Å": 2.14, "mean_Å": 2.24}, "Ta": {"count": 11, "shortest_Å": 2.81, "mean_Å": 3.04}}, "charge_e": 0.83, "volume_Å³": 15.0, "moment_μB": 0.0}, "at_the_start": {"neighbours": {"N": {"count": 3, "shortest_Å": 2.07, "mean_Å": 2.16}, "Ta": {"count": 10, "shortest_Å": 2.84, "mean_Å": 3.05}}, "charge_e": 1.09, "volume_Å³": 14.7, "moment_μB": 0.0}, "at_the_top": {"neighbours": {"N": {"count": 2, "shortest_Å": 1.98, "mean_Å": 2.01}, "Ta": {"count": 10, "shortest_Å": 2.69, "mean_Å": 3.35}}, "charge_e": 1.11, "volume_Å³": 18.6, "moment_μB": 0.0, "atoms_near": "N 1.34 0.80 -1.22; N -2.03 -0.26 -0.06; Ta 2.12 -0.74 1.49; Ta 0.08 1.54 -2.60; Ta -2.02 -1.38 1.92; N 0.33 3.17 0.56; Ta 2.62 -0.71 -1.77; N -1.48 2.49 -1.60; Ta 1.14 2.34 2.21; Ta -2.75 0.62 -2.05; N -1.71 -3.06 0.69; Ta 2.57 2.38 -0.74"}, "moving_most_across_the_top": "the guest", "at_the_end": {"neighbours": {"N": {"count": 5, "shortest_Å": 2.08, "mean_Å": 2.22}, "Ta": {"count": 12, "shortest_Å": 2.86, "mean_Å": 3.23}}, "charge_e": 1.58, "volume_Å³": 13.0, "moment_μB": 0.0}, "jump_Å": 2.76, "neighbours_left_behind": 7, "other_atoms_that_moved_over_1_Å": [], "band": [[0.0, 0.0], [0.1, 0.13], [0.4, 0.13], [0.5, 0.35], [0.6, 0.45], [0.8, 0.95], [1.5, 1.7], [2.1, 1.41], [2.5, 0.87], [2.7, -0.21], [2.8, -0.4]], "moved_with_spin": false, "rise_in_the_cell's_pressure_from_start_to_top_GPa": 0.73, "estimated_change_at_a_relaxed_volume_eV": {"barrier": 0.0}}}, {"hop": 3, "cell": 2, "between_sites_of": "Ta", "barrier_eV": {"r²SCAN": 0.66, "PBEsol": 0.58, "RPBE": 0.68}, "end_over_start_eV": {"r²SCAN": -0.3, "PBEsol": -0.17, "RPBE": -0.17}, "substitution_energy_eV": {"r²SCAN": -0.11, "PBEsol": -0.09, "RPBE": -0.12}, "binding_to_the_vacancy_eV": {"r²SCAN": -0.19, "PBEsol": -0.17, "RPBE": -0.19}, "activation_over_the_host's_own_atom_eV": {"r²SCAN": 0.12, "PBEsol": 0.13, "RPBE": 0.13}, "barrier_of_the_host's_own_atom_eV": {"r²SCAN": 0.73, "PBEsol": 0.62, "RPBE": 0.75}, "vacancy's_formation_energy_with_no_guest_eV": {"r²SCAN": 0.76, "PBEsol": 0.92, "RPBE": 0.44}, "log10_of_the_hop's_rate_per_s": {"100 °C": {"r²SCAN": 3.9, "PBEsol": 5.1, "RPBE": 3.7, "spread": 1.4}, "400 °C": {"r²SCAN": 8.2, "PBEsol": 8.8, "RPBE": 8.0, "spread": 0.8}}, "in_r²SCAN": {"with_no_vacancy": {"distance_from_the_site_Å": 0.0, "neighbours": {"N": {"count": 3, "shortest_Å": 2.07, "mean_Å": 2.19}, "O": {"count": 2, "shortest_Å": 2.2, "mean_Å": 2.24}, "Ta": {"count": 8, "shortest_Å": 2.68, "mean_Å": 2.94}}, "charge_e": 1.24, "volume_Å³": 13.0, "moment_μB": 0.0}, "at_the_start": {"neighbours": {"N": {"count": 3, "shortest_Å": 1.95, "mean_Å": 1.99}, "Ta": {"count": 11, "shortest_Å": 2.82, "mean_Å": 3.34}}, "charge_e": 1.65, "volume_Å³": 14.3, "moment_μB": 0.0, "atoms_near": "N -0.01 0.23 1.94; N 1.89 -0.54 0.16; N -1.68 -1.07 -0.48; Ta 2.32 1.59 -0.13; O 1.66 0.90 -2.10; O 0.39 -2.84 -0.10; Ta -2.00 -0.13 -2.23; Ta 1.79 -0.96 2.24; Ta -0.02 2.13 -2.21; Ta -0.73 -2.73 -1.85; Ta 2.29 -2.41 -0.78; Ta 1.01 1.97 2.62; Ta 0.90 -0.70 -3.31; O -2.91 1.90 0.47; O 0.11 -2.05 2.94"}, "at_the_top": {"neighbours": {"N": {"count": 3, "shortest_Å": 1.97, "mean_Å": 2.14}, "O": {"count": 1, "shortest_Å": 2.41, "mean_Å": 2.41}, "Ta": {"count": 9, "shortest_Å": 2.87, "mean_Å": 3.25}}, "charge_e": 1.6, "volume_Å³": 13.7, "moment_μB": 0.0, "atoms_near": "N 0.46 -0.28 1.90; N -1.04 -1.68 -0.64; N 2.09 -1.09 -0.07; O -2.08 1.15 0.39; Ta -1.39 -0.76 -2.39; Ta 2.74 0.86 -0.32; N -0.76 2.64 -1.00; Ta 0.60 1.50 -2.47; N -0.19 2.46 1.93; Ta 0.97 3.06 0.15; O 2.26 0.30 -2.32; Ta 2.23 -1.48 1.90; Ta 1.57 1.39 2.52; Ta -2.60 1.76 -1.59; Ta -2.62 -2.42 0.35"}, "moving_most_across_the_top": "the guest", "at_the_end": {"neighbours": {"N": {"count": 5, "shortest_Å": 2.07, "mean_Å": 2.3}, "O": {"count": 1, "shortest_Å": 2.07, "mean_Å": 2.07}, "Ta": {"count": 11, "shortest_Å": 2.91, "mean_Å": 3.29}}, "charge_e": 1.74, "volume_Å³": 12.9, "moment_μB": 0.0}, "jump_Å": 1.69, "neighbours_left_behind": 5, "other_atoms_that_moved_over_1_Å": [], "band": [[0.0, 0.0], [0.3, 0.26], [0.9, 0.64], [1.3, 0.3], [1.5, -0.11], [1.6, -0.27], [1.7, -0.32]], "moved_with_spin": false, "rise_in_the_cell's_pressure_from_start_to_top_GPa": -0.28, "estimated_change_at_a_relaxed_volume_eV": {"barrier": -0.02}}}, {"hop": 4, "cell": 3, "between_sites_of": "Ta", "no_binding": "The guest's places with and without the vacancy are 1.0 Å apart, so the difference between two sites might count as binding.", "barrier_eV": {"r²SCAN": 1.19, "PBEsol": 1.12, "RPBE": 1.27}, "end_over_start_eV": {"r²SCAN": 0.78, "PBEsol": 0.46, "RPBE": 0.86}, "substitution_energy_eV": {"r²SCAN": -0.15, "PBEsol": -0.13, "RPBE": -0.15}, "barrier_of_the_host's_own_atom_eV": {"r²SCAN": 1.41, "PBEsol": 1.34, "RPBE": 1.49}, "vacancy's_formation_energy_with_no_guest_eV": {"r²SCAN": -0.07, "PBEsol": 0.82, "RPBE": -0.15}, "log10_of_the_hop's_rate_per_s": {"100 °C": {"r²SCAN": -3.2, "PBEsol": -2.3, "RPBE": -4.2, "spread": 1.9}, "400 °C": {"r²SCAN": 4.2, "PBEsol": 4.7, "RPBE": 3.7, "spread": 1.0}}, "in_r²SCAN": {"with_no_vacancy": {"distance_from_the_site_Å": 0.0, "neighbours": {"N": {"count": 4, "shortest_Å": 2.12, "mean_Å": 2.22}, "O": {"count": 1, "shortest_Å": 2.3, "mean_Å": 2.3}, "Ta": {"count": 11, "shortest_Å": 2.8, "mean_Å": 3.11}}, "charge_e": 1.22, "volume_Å³": 12.6, "moment_μB": 0.0}, "at_the_start": {"neighbours": {"N": {"count": 3, "shortest_Å": 2.04, "mean_Å": 2.14}, "O": {"count": 1, "shortest_Å": 2.05, "mean_Å": 2.05}, "Ta": {"count": 9, "shortest_Å": 2.94, "mean_Å": 3.2}}, "charge_e": 1.64, "volume_Å³": 13.4, "moment_μB": 0.0, "atoms_near": "N 1.61 1.20 0.33; O 0.84 -1.80 0.46; N -2.02 0.11 0.46; N -0.38 -0.95 -2.05; Ta -2.49 -0.18 -1.56; Ta -0.73 -2.68 -1.06; Ta 1.20 1.50 2.30; Ta -1.68 0.66 2.42; Ta 1.35 2.29 -1.46; O -1.41 -1.44 2.33; N -0.19 3.10 -0.28; Ta 0.70 -1.61 2.64; N -0.53 1.93 -2.68; Ta -2.70 -1.91 0.74; Ta 0.60 0.39 -3.49"}, "at_the_top": {"neighbours": {"N": {"count": 3, "shortest_Å": 1.98, "mean_Å": 2.26}, "O": {"count": 1, "shortest_Å": 2.12, "mean_Å": 2.12}, "Ta": {"count": 10, "shortest_Å": 2.89, "mean_Å": 3.23}}, "charge_e": 1.39, "volume_Å³": 15.8, "moment_μB": 0.3, "cell's_moment_μB": 0.3, "moment's_size_in_each_method_μB": {"r²SCAN": 0.3, "PBEsol": 0.0, "RPBE": 0.0}, "atoms_near": "N 0.62 1.79 0.58; O -0.10 -1.90 0.93; N -1.26 -0.54 -1.75; N 2.56 -0.19 -0.26; Ta 2.13 -1.61 1.12; Ta -1.80 -2.22 -0.65; Ta -0.33 -1.03 2.90; Ta 0.26 2.86 -1.18; N 1.30 -0.39 -2.85; Ta 0.13 1.94 2.53; Ta 2.71 1.54 0.83; Ta -0.38 0.82 -3.19; Ta 0.00 -2.03 -2.76; Ta -3.30 0.32 -1.03; O 2.23 2.43 -1.21"}, "moving_most_across_the_top": "the guest", "at_the_end": {"neighbours": {"N": {"count": 4, "shortest_Å": 2.09, "mean_Å": 2.25}, "O": {"count": 1, "shortest_Å": 1.99, "mean_Å": 1.99}, "Ta": {"count": 11, "shortest_Å": 2.85, "mean_Å": 3.24}}, "charge_e": 1.67, "volume_Å³": 12.8, "moment_μB": 0.0}, "jump_Å": 1.91, "neighbours_left_behind": 5, "other_atoms_that_moved_over_1_Å": ["N 1.1"], "band": [[0.0, 0.0], [0.6, 0.4], [0.5, 0.45], [0.2, 0.59], [0.4, 0.75], [1.2, 1.11], [1.6, 0.61], [1.9, 0.81], [1.9, 0.66], [1.9, 0.82], [1.9, 0.74]], "band's_warnings": ["neb_end_point"], "moved_with_spin": false, "rise_in_the_cell's_pressure_from_start_to_top_GPa": -0.35, "estimated_change_at_a_relaxed_volume_eV": {"barrier": -0.01}}}], "run_times": ["r²SCAN relaxations and elastic bands in our DFT code, for a hop into a vacancy, 4 runs (111 atoms): 40 to 63 s each on one H200.", "searches for lower electronic states, and single points in r²SCAN, PBEsol and RPBE, in our DFT code, 6 runs (111 to 112 atoms): 53 to 161 s each on one H200.", "a search for paths on the learned potential PET-MAD-S 1.6, 4 runs (111 atoms): 894 to 1,385 s each on 4 vCPUs (AMD EPYC).", "r²SCAN relaxations and elastic bands in our DFT code, for a hop into a vacancy, 4 runs (111 atoms): 28 to 73 s each on one H100.", "searches for lower electronic states, and single points in r²SCAN, PBEsol and RPBE, in our DFT code, 9 runs (111 to 112 atoms): 48 to 183 s each on one H100.", "r²SCAN relaxations in our DFT code, of a guest on the host's site, 4 runs (112 atoms): 266 to 373 s each on 8 vCPUs (AMD EPYC, AMD EPYC 9755).", "r²SCAN relaxation of an element's crystal in our DFT code, 2 runs (1 atoms): 16 to 19 s each on 8 vCPUs (AMD EPYC).", "PBEsol relaxation of an element's crystal in our DFT code, 2 runs (1 atoms): 14 to 41 s each on 8 vCPUs (AMD EPYC, Intel Xeon).", "RPBE relaxation of an element's crystal in our DFT code, 2 runs (1 atoms): 14 to 32 s each on 8 vCPUs (AMD EPYC, Intel Xeon)."]}